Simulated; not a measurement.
{"formula": "Nb11Ru", "space_group": "Immm", "property": "relaxed structure and formation energy", "method": {"name": "r²SCAN", "program": "dft", "known_error": "On alloys and other crystals with few anions or none in our tests, it missed measured formation enthalpies by 0.05 eV per atom and volumes by 1.5% on average. Its competing phases and elements may have used any of our builds. Put on one zero, their energies agreed within 0.13 meV per atom in nine of ten, but about one magnetic run in fifty ended in another state."}, "notes": ["A learned potential took the relaxation's first steps, and DFT finished it. No distortion of lower symmetry was looked for, except any that an order of spins or orbitals brings, so the crystal may be unstable against one.", "The hull is built from a list of measured and predicted phases of these elements, in the same method. Most of those were relaxed by a learned potential and then loosely by DFT, which in a few left the potential's cell as it was.", "In our tests the cohesive energies of 22 transition metals missed by 0.4 eV per atom on average, and a compound carries its elements' errors in proportion.", "The states at the Fermi level are averaged over about 0.1 eV.", "A label such as Nb1 counts that element's sites, in the structure's order.", "The formation energy is relative to bcc Nb and hcp Ru.", "Our list of phases has no other structure of this formula, so none was compared."], "values": {"formation_energy_eV_per_atom": -0.092, "energy_above_hull_meV_per_atom": 6, "cohesive_energy_eV_per_atom": 6.51, "band_gap_eV": 0.0, "states_at_fermi_level_per_eV_per_atom": 1.05, "unenhanced_sommerfeld_coefficient_mJ_per_K2_per_mol_of_atoms": 2.48, "density_g_per_cm3": 8.86, "volume_Å3_per_atom": 17.55, "magnetic_order": "none", "dimensions_of_bonding": 3, "is_polar": false, "nearest_neighbours_Å": {"Nb–Ru": 2.77, "Nb–Nb": 2.79}, "neighbours": {"Nb1": "12 Nb (4 at 2.80, 4 at 2.88 and 4 at 3.25 Å) and 2 Ru at 3.28 Å", "Nb2": "12 Nb at 2.79 to 3.36 Å and 2 Ru at 2.83 Å", "Nb3": "12 Nb (8 at 2.79 to 2.86 and 4 at 3.28 Å) and 2 Ru at 3.27 Å", "Nb4": "14 Nb (8 at 2.82 to 2.87 and 6 at 3.25 to 3.28 Å)", "Nb5": "1 Ru at 2.77 Å and 13 Nb (7 at 2.80 to 2.87 and 6 at 3.24 to 3.33 Å)", "Ru": "14 Nb (8 at 2.77 to 2.83 and 6 at 3.27 to 3.28 Å)"}, "lowest_mixture_of_other_formulas": [{"formula": "Nb8Ru", "space_group": "I4/mmm", "share_of_atoms": 0.75, "formation_energy_eV_per_atom": -0.13, "structure_is_from": "OQMD"}, {"formula": "Nb", "share_of_atoms": 0.25}], "energy_above_that_mixture_meV_per_atom": 6}, "structure": {"cell": {"a": 4.67, "b": 6.567, "c": 13.733}, "sites": [["Nb", "2a", 0, 0, 0], ["Nb", "4h", 0, 0.2441, 0.5], ["Nb", "4i", 0, 0, 0.3333], ["Nb", "4j", 0.5, 0, 0.165], ["Nb", "8l", 0, 0.2535, 0.1636], ["Ru", "2d", 0.5, 0, 0.5]], "relaxed_in": "r²SCAN", "before_relaxation": {"source": "a guess, made by putting other elements into another crystal's structure, and relaxing or resizing it with learned potentials", "space_group": "Immm", "cell": {"a": 4.656, "b": 6.576, "c": 13.97}, "sites": [["Nb", "2a", 0, 0, 0], ["Nb", "4h", 0, 0.2435, 0.5], ["Nb", "4i", 0, 0, 0.3332], ["Nb", "4j", 0.5, 0, 0.1646], ["Nb", "8l", 0, 0.2536, 0.1636], ["Ru", "2d", 0.5, 0, 0.5]]}}, "notes_on_the_results": {"notes": ["The relaxed crystal is itself among the listed phases, one built by analogy with a form of Nb₆Mo₅Ru.", "No lower state came from starting with parallel or opposed spins."]}, "run_times": {"relaxation_and_ground_state": ["The learned potential PET-MAD, first guess at the structure, which DFT may not use (12 atoms): 11 s on 4 vCPUs (AMD EPYC).", "r²SCAN single point, 23 runs (12 atoms): from 9 s (160 k-points, light settings) to 26 s (160 k-points, spin-polarised, light settings) on 4 vCPUs (AMD EPYC), summing to 6.8 min.", "r²SCAN single point (12 atoms, 432 k-points): 8 s on 16 vCPUs (AMD EPYC).", "r²SCAN relaxation, 2 runs (12 atoms): 14 s (200 k-points, 7 steps) and 17 s (432 k-points, 5 steps) on 16 vCPUs (AMD EPYC).", "r²SCAN single point with band energies (12 atoms, 192 k-points, bands at 171 k-points): 14 s on 16 vCPUs (AMD EPYC).", "Together these used 42 vCPU-minutes."]}}